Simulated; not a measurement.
{"formula": "Ga2AsP", "space_group": "R3m", "property": "second-order optical susceptibility", "method": {"name": "r²SCAN perturbation theory to third order, for the electrons at low frequency with the ions held", "program": "The DFT code, with our own scripts for the figures over directions", "known_error": "In our tests on CdTe, ZnGeP₂, GaAs and ZnO, whose gaps in r²SCAN are under 1.5 eV, the largest entries were 1.2, 1.2, 1.35 and 3.2 times those measured with infrared light (ZnO's by Zu et al., arXiv:2304.14532), and a smaller entry was far rougher."}, "notes": ["The response has local fields but no excitons, and keeps r²SCAN's own gap, which is about 1.5 eV on its k-mesh, though a mesh can miss the band edges.", "d is half of χ⁽²⁾, in Voigt's notation with x along a and z along c. Symmetry, and Kleinman's at low frequency, gives the entries that aren't listed, and all change sign in the inverted crystal.", "A powder's d is Kurtz and Perry's root mean square over orientations, which ignores phase matching. The largest d is a size, without its sign.", "The remaining notes are on the crystal's structure and ground state.", "The gap in r²SCAN is typically 20 to 30% too narrow, by our tests."], "caution": "The crystal's structure or ground state is in some doubt; see the notes after the results.", "structure": {"cell": {"a": 3.93, "c": 19.261}, "sites": [["Ga", "3a", 0, 0, 0], ["Ga", "3a", 0, 0, 0.4952], ["As", "3a", 0, 0, 0.6224], ["P", "3a", 0, 0, 0.1226]], "relaxed_in": "r²SCAN", "starting_structure": "a calculated one from the Materials Project"}, "values": {"powder_d_pm_per_V": 55.1, "largest_d_with_pump_and_harmonic_polarised_alike_pm_per_V": 75.5, "light_polarised_for_that_d": "at θ = 70° from z and φ = −30° from x", "d_pm_per_V": {"d33": 74.6, "d22": -53.1, "d31": -38.0}, "refractive_indices_for_light_polarised": {"across c": 3.216, "along c": 3.212}, "miller_ratio_pm_per_V": 0.068}, "ground_state": {"method": "r²SCAN", "program": "dft", "energy_above_hull_meV_per_atom": 10, "magnetic_order": "none"}, "notes_on_the_results": {"notes": ["Miller's ratio is the powder's d over the cube of the mean linear susceptibility. The run bounds its own numerical error at 0.07 pm/V in an entry of d.", "The remaining notes are on the crystal's structure and ground state.", "Another structure of this formula, one from Alexandria in space group I-42d, lies 6 meV per atom below the crystal."]}, "run_times": {"this_property": ["r²SCAN DFPT Raman tensors and χ⁽²⁾ with their ground state (4 atoms, 6×6×6 k-mesh, 16×16×16 k-mesh for the density and further k-points of its own for the field's response): 3.8 min on 16 vCPUs (AMD EPYC)."]}}